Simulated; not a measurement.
{"formula": "C20H14N2", "space_group": "P2_1", "property": "Bader charges", "method": {"name": "r²SCAN+rVV10, with Bader's analysis of the density", "program": "our DFT code", "known_error": "In our tests on over 100 crystals, our DFT code's and VASP's mean charges of an element differed by 0.01 e in the median, and by about 0.3 e at most, in perchlorates, where our DFT code's match a calculation with all the electrons."}, "notes": ["Sites are numbered by element in the order of the structure's list, and are given only where an element's atoms differ by 0.05 e or more.", "A Bader charge is not an oxidation state: in a salt it's usually smaller, and in an alloy it also counts how the atoms share the space.", "Our own script averages the atoms' charges, and gives any maximum of the density on a bond between two like atoms of a non-metal or metalloid to those atoms.", "The remaining notes are on the crystal's structure and ground state.", "In a crystal of molecules, the gap in r²SCAN+rVV10 was typically 35 to 45% narrower than by G₀W₀ in our tests."], "values": {"mean_charges_e": {"C": 0.08, "H": 0.07, "N": -1.29}, "charges_of_unlike_sites_e": {"C1": -0.03, "C2": -0.02, "C3": -0.04, "C4": -0.06, "C5": -0.05, "C6": -0.04, "C7": -0.03, "C8": -0.03, "C9": -0.04, "C10": -0.04, "C11": -0.04, "C12": -0.03, "C13": -0.04, "C14": 0.55, "C15": 0.56, "C16": -0.03, "C17": -0.04, "C18": 0.56, "C19": 0.57, "C20": -0.03, "H1": 0.05, "H2": 0.05, "H3": 0.06, "H4": 0.07, "H5": 0.12, "H6": 0.07, "H7": 0.08, "H8": 0.07, "H9": 0.05, "H10": 0.06, "H11": 0.06, "H12": 0.06, "H13": 0.09, "H14": 0.06}, "mean_basin_volumes_Å3": {"C": 10.7, "H": 6.6, "N": 16.0}}, "structure": {"cell": {"a": 7.444, "b": 12.154, "c": 7.848, "beta": 105.46}, "sites": [["C", "2a", -0.005, 0, 0.2971], ["C", "2a", 0.0136, 0.0809, 0.583], ["C", "2a", 0.0229, 0.1652, 0.8639], ["C", "2a", 0.0572, 0.6566, 0.3145], ["C", "2a", 0.0729, 0.5715, 0.6001], ["C", "2a", 0.1647, 0.092, 0.9472], ["C", "2a", 0.1584, 0.9403, 0.3722], ["C", "2a", 0.17, 0.0123, 0.6643], ["C", "2a", 0.2335, 0.0136, 0.8535], ["C", "2a", 0.2312, 0.2868, 0.2943], ["C", "2a", 0.2397, 0.3966, 0.2476], ["C", "2a", 0.2486, 0.9471, 0.5504], ["C", "2a", 0.3182, 0.8158, 0.914], ["C", "2a", 0.3512, 0.9266, 0.96], ["C", "2a", 0.3945, 0.2359, 0.3884], ["C", "2a", 0.41, 0.4503, 0.2959], ["C", "2a", 0.4231, 0.7353, 0.0206], ["C", "2a", 0.4269, 0.3793, 0.7871], ["C", "2a", 0.4326, 0.8922, 0.6103], ["C", "2a", 0.4467, 0.2678, 0.8257], ["H", "2a", 0.0286, 0.7252, 0.0582], ["H", "2a", 0.0743, 0.4911, 0.8425], ["H", "2a", 0.1018, 0.241, 0.2599], ["H", "2a", 0.1154, 0.4401, 0.1756], ["H", "2a", 0.1763, 0.7065, 0.3812], ["H", "2a", 0.1965, 0.6207, 0.6554], ["H", "2a", 0.2192, 0.0926, 0.0896], ["H", "2a", 0.2204, 0.89, 0.2889], ["H", "2a", 0.2134, 0.7943, 0.7939], ["H", "2a", 0.3281, 0.4069, 0.6665], ["H", "2a", 0.3612, 0.2086, 0.737], ["H", "2a", 0.3935, 0.1498, 0.4263], ["H", "2a", 0.4052, 0.649, 0.9834], ["H", "2a", 0.4214, 0.5361, 0.2626], ["N", "2a", 0.4412, 0.7868, 0.5632], ["N", "2a", 0.4773, 0.9579, 0.1087]], "relaxed_in": "r²SCAN+rVV10", "starting_structure": "a measured one from the Crystallography Open Database"}, "ground_state": {"method": "r²SCAN+rVV10", "program": "our DFT code", "energy_above_hull_meV_per_atom": 195, "magnetic_order": "none"}, "run_times": {"this_property": ["Our DFT code, r²SCAN+rVV10 single point with Bader charges (72 atoms, 63 k-points): 29 s on 16 vCPUs (AMD EPYC)."]}}